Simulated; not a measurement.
{"formula": "Sr2YOsO6", "space_group": "P2_1/c", "property": "band gap and magnetic moments under pressure", "method": {"name": "r²SCAN, from cells of slightly less and more volume with the shape and atoms relaxed, at 0 K", "program": "dft", "known_error": "In our tests of r²SCAN on nine mostly stiff crystals without moments, the gap's dE/d ln V was on average 1.0 eV from the measured one and its dE/dP 7 meV per GPa, though a soft crystal's error per GPa can be many times that, and those tests say nothing of a magnet's slopes."}, "notes": ["The slopes leave out spin–orbit coupling, which can change them.", "The remaining notes are on the crystal's structure and ground state.", "The magnetic orders were compared without spin–orbit coupling, which is strong on Os, and can change which is lowest.", "r²SCAN can choose the wrong magnetic order, or give one to a crystal that really has none."], "caution": "Some of these results are doubtful; see the notes after them.", "structure": {"cell": {"a": 5.779, "b": 5.825, "c": 9.997, "beta": 125}, "sites": [["Sr", "4e", 0.2581, 0.0337, 0.7507], ["Y", "2a", 0, 0, 0], ["Os", "2d", 0.5, 0, 0.5], ["O", "4e", 0.1945, 0.0176, 0.2661], ["O", "4e", 0.2675, 0.6996, 0.0371], ["O", "4e", 0.3421, 0.2292, 0.0389]], "relaxed_in": "r²SCAN", "starting_structure": "a calculated one from the Materials Project"}, "values": {"gap_slope_with_pressure_meV_per_GPa": -5.8, "gap_slope_with_log_volume_eV": 0.89, "least_direct_gap_slope_with_log_volume_eV": 0.82, "log_moment_slope_with_log_volume": 0.1, "hydrostatic_bulk_modulus_GPa": 153}, "ground_state": {"method": "r²SCAN", "program": "dft", "energy_above_hull_meV_per_atom": 0, "band_gap_eV": 0.97, "band_gap_with_spin_orbit_eV": 0.87, "magnetic_order": "antiferromagnetic"}, "notes_on_the_results": {"notes": ["With 2% less and more volume (steps of 0.02 in ln V), and the shape and atoms relaxed, in the same magnetic order, the pressure changes by +3.20 and −2.93 GPa, which is a bulk modulus of 153 GPa. Each 1% of volume changes a by 0.32%, b by 0.35% and c by 0.33%, and the angles too.", "The r²SCAN gap changes by −18 meV when squeezed and by +17 meV when stretched, so dE/d ln V is 0.89 eV and dE/dP is −5.8 meV per GPa.", "The least direct gap changes by −17 meV when squeezed and by +16 meV when stretched, so its dE/d ln V is 0.82 eV and its dE/dP is −5.3 meV per GPa.", "The integral of the spin density's size, which is 0.30 μB per atom, changes by −0.21% when squeezed and by +0.20% when stretched, so d ln m/d ln V is 0.10.", "A slope of under 1 eV in the volume is within the method's error, so even its sign is unsure.", "The remaining notes are on the crystal's structure and ground state.", "Without a U, the gap in r²SCAN of a compound with moments on an open d shell can be several times too narrow."]}, "run_times": {"this_property": ["r²SCAN relaxation in a fixed cell, 7 runs (20 atoms, 150 k-points, spin-polarised): from 39 s (2 steps) to 71 s (4 steps) on 16 vCPUs (AMD EPYC), summing to 6.3 min.", "r²SCAN single point with band energies, 3 runs (20 atoms, 150 k-points, bands at 83 k-points, spin-polarised): 36 to 42 s each on 16 vCPUs (AMD EPYC), summing to 2.0 min.", "Together these used 2.2 vCPU-hours."]}}